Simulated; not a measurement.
{"formula": "Cs3Sn2I5Cl2", "space_group": "I4/mmm", "property": "electric field gradients and quadrupole couplings", "method": {"name": "r²SCAN+rVV10", "program": "dft", "known_error": "In our tests on 74 crystals, 83 quadrupole couplings of various elements lay typically 10% from the measured ones, and within 25% four times in five, though small ones can be far off."}, "notes": ["The gradients are for atoms at rest. Vzz is the tensor's principal value of largest size. A coupling is the size of eQVzz/h, for the isotope's tabulated quadrupole moment Q (Stone, IAEA, INDC(NDS)-0833, 2021). A site's number counts its element's sites in the structure's order.", "Spin–orbit coupling is left out, which can move the gradients at and beside Sn and I. In our tests it moved some heavy elements' by next to nothing, and Bi's in Bi₂Se₃ by over half.", "The remaining notes are on the crystal's structure and ground state.", "With spin–orbit coupling a gap in r²SCAN+rVV10 is usually too narrow, so it needn't be nearer the real one than the gap without."], "caution": "The crystal's structure or ground state is in some doubt; see the notes after the results.", "structure": {"cell": {"a": 6.18, "c": 29.297}, "sites": [["Cs", "2a", 0, 0, 0], ["Cs", "4e", 0, 0, 0.1853], ["Sn", "4e", 0, 0, 0.3908], ["I", "2b", 0, 0, 0.5], ["I", "8g", 0, 0.5, 0.1032], ["Cl", "4e", 0, 0, 0.2995]], "relaxed_in": "r²SCAN+rVV10", "starting_structure": "a calculated one from the Alexandria database"}, "values": {"sites": {"Cs1": {"Vzz_1e21_V_per_m2": 1.55, "asymmetry": 0.0, "isotope": "133Cs", "quadrupole_coupling_size_MHz": 0.128, "highest_NQR_line_MHz": 0.027}, "Cs2": {"Vzz_1e21_V_per_m2": -5.01, "asymmetry": 0.0, "isotope": "133Cs", "quadrupole_coupling_size_MHz": 0.416, "highest_NQR_line_MHz": 0.089}, "Sn": {"Vzz_1e21_V_per_m2": -0.169, "asymmetry": 0.0}, "I1": {"Vzz_1e21_V_per_m2": 26.5, "asymmetry": 0.0, "isotope": "127I", "quadrupole_coupling_size_MHz": 441, "highest_NQR_line_MHz": 132}, "I2": {"Vzz_1e21_V_per_m2": 35.1, "asymmetry": 0.11, "isotope": "127I", "quadrupole_coupling_size_MHz": 584, "highest_NQR_line_MHz": 175}, "Cl": {"Vzz_1e21_V_per_m2": 7.51, "asymmetry": 0.0, "Vzz_axis": "along c (towards a neighbouring Sn)", "isotope": "35Cl", "quadrupole_coupling_size_MHz": 14.8, "highest_NQR_line_MHz": 7.41}}}, "ground_state": {"method": "r²SCAN+rVV10", "program": "dft", "energy_above_hull_meV_per_atom": 64, "magnetic_order": "none"}, "notes_on_the_results": {"notes": ["By Löwdin's projections, Cl's p orbital along the axis of Vzz holds 1.71 electrons, and the two across it 1.91 each on average. These counts move charge from anions to cations, so they compare only between sites with like neighbours, and to about 0.03 electron. In our tests an imbalance of under 0.2 electron followed the gradient poorly.", "The remaining notes are on the crystal's structure and ground state.", "At its size, the gap in r²SCAN+rVV10 is typically 20 to 40% too narrow, by our tests, and can be under half the real one."]}, "run_times": {"this_property": ["r²SCAN+rVV10 single point with electric field gradients (12 atoms, 72 k-points): 37 s on 4 vCPUs (Intel Xeon).", "r²SCAN+rVV10 single point (12 atoms, 72 k-points): 52 s on 4 vCPUs (Intel Xeon).", "Together these used 5.9 vCPU-minutes."]}}